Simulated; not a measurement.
{"formula": "TlSrMnBr6", "space_group": "P-3", "property": "relaxed structure and formation energy", "method": {"name": "r²SCAN+U+rVV10 (U = 1.7 eV on Mn)", "program": "our DFT code", "known_error": "On oxides and halides with a U in our tests, it missed measured formation enthalpies by 0.03 eV per atom and volumes by 2% on average. Its competing phases and elements may have used any of our builds. Put on one zero, their energies agreed within 0.13 meV per atom in nine of ten, but about one magnetic run in fifty ended in another state."}, "notes": ["A learned potential took the relaxation's first steps, and DFT finished it. No distortion of lower symmetry was looked for, except any that an order of spins or orbitals brings, so the crystal may be unstable against one.", "The values with spin–orbit coupling rest on a further run, with no atom moved and the spins started along c. All the others leave it out. In our tests on six compounds, our DFT code and VASP differed by 0.01 eV per atom on average in the coupling's effect on the formation energy.", "The hull is built from a list of measured and predicted phases of these elements, in the same method. Most of those were relaxed by a learned potential and then loosely by DFT, which in a few left the potential's cell as it was.", "The energies of the metals with a U, and of O₂, F₂ and Cl₂, each have a shift that is fitted to measured formation enthalpies.", "A label such as Tl1 counts that element's sites, in the structure's order.", "Our list of phases has no other structure of this formula, so none was compared.", "In our tests on five chlorides and bromides, the gap in r²SCAN with a U was up to 1.5 eV too narrow.", "r²SCAN+U+rVV10 can choose the wrong magnetic order, or give one to a crystal that really has none."], "structure": {"cell": {"a": 7.315, "c": 12.731}, "sites": [["Tl", "1a", 0, 0, 0], ["Tl", "1b", 0, 0, 0.5], ["Sr", "2d", "1/3", "2/3", 0.2172], ["Mn", "2d", "1/3", "2/3", 0.7348], ["Br", "6g", 0.01, 0.383, 0.6384], ["Br", "6g", 0.0599, 0.7091, 0.8831]], "relaxed_in": "r²SCAN+U+rVV10 (U = 1.7 eV on Mn)", "before_relaxation": {"source": "a calculated one from the Alexandria database", "space_group": "P-31c", "cell": {"a": 7.426, "c": 13.644}, "sites": [["Tl", "2b", 0, 0, 0], ["Sr", "2c", "1/3", "2/3", 0.25], ["Mn", "2d", "2/3", "1/3", 0.25], ["Br", "12i", 0.0494, 0.3884, 0.6384]]}}, "values": {"formation_energy_eV_per_atom": -1.384, "energy_above_hull_meV_per_atom": 85, "band_gap_eV": 0.68, "gap_is_direct": false, "least_direct_gap_eV": 0.75, "density_g_per_cm3": 4.65, "volume_Å3_per_atom": 32.78, "magnetic_order": "antiferromagnetic", "kind_of_order_is_decided_in_this_method": true, "net_moment_μB_per_formula_unit": 0.0, "formation_energy_with_spin_orbit_eV_per_atom": -1.367, "band_gap_with_spin_orbit_eV": 0.67, "dimensions_of_bonding": 3, "is_polar": false, "nearest_neighbours_Å": {"Mn–Br": 2.55, "Tl–Br": 2.81, "Sr–Br": 2.98}, "neighbours": {"Tl1": "6 Br at 2.81 Å [TlBr₆ octahedron, angles 86 to 94°]", "Tl2": "6 Br at 3.28 Å [TlBr₆ octahedron, angles 86 to 94°]", "Sr": "6 Br (3 at 2.98 and 3 at 3.09 Å) [SrBr₆ octahedron, angles 78 to 104°]", "Mn": "6 Br (3 at 2.55 and 3 at 2.88 Å) [MnBr₆ octahedron, uneven bonds, angles 82 to 99°]", "Br1": "1 Mn at 2.55 Å, 1 Sr at 2.98 Å and 1 Tl at 3.28 Å", "Br2": "1 Tl at 2.81 Å, 1 Mn at 2.88 Å and 1 Sr at 3.09 Å"}, "lowest_mixture_of_other_formulas": [{"formula": "TlSr2Br5", "space_group": "P2_1/c", "share_of_atoms": 0.444, "formation_energy_eV_per_atom": -2.073, "structure_is_from": "the Materials Project"}, {"formula": "MnBr2", "space_group": "P-3m1", "share_of_atoms": 0.333, "formation_energy_eV_per_atom": -1.259, "structure_is_from": "the Materials Project"}, {"formula": "TlBr3", "space_group": "C2/m", "share_of_atoms": 0.222, "formation_energy_eV_per_atom": -0.577, "structure_is_by_analogy": true}], "energy_above_that_mixture_meV_per_atom": 85}, "notes_on_the_results": {"notes": ["The crystal's relaxation began in space group P-31c with 18 atoms in the primitive cell, and didn't keep that symmetry.", "Through its 6 Br, each Tl shares corners with 6 Sr and 6 Mn. Through its 6 Br, Sr shares edges with 3 Mn, and corners with 6 Tl. Through its 6 Br, Mn shares edges with 3 Sr, and corners with 6 Tl.", "The formation energy is relative to hcp Tl, fcc Sr (ferromagnetic in r²SCAN+rVV10, unlike the real metal; the moments lower that metal by about 8 meV per Sr atom), Mn's fitted energy and solid Br₂.", "Against the structure on which the magnetic orders were first compared, the lowest one's relaxation shifts atoms by up to 0.42 Å.", "Occupations of the d shells' natural orbitals, out of 1 for each spin, with U = 1.7 eV on Mn: Mn, majority 1.00 × 3, 0.98 × 2 and minority 0.10 × 2, 0.03 × 3.", "The band gap is indirect, from a point near k = (0.06, 0.19, 0.46) to A. At their nearest, the two edges' k-points lie 0.22 Å⁻¹ apart. The least direct gap lies at a point near k = (0.04, 0.11, 0.48). Here k is in the reciprocal axes of the conventional cell."]}, "run_times": {"relaxation_and_ground_state": ["The learned potential PET-OMat, first guess at the structure, which DFT may not use (18 atoms): 8 s on 4 vCPUs (Intel Xeon).", "Our DFT code, r²SCAN+U+rVV10 single point, 6 runs (18 atoms, 18 k-points, spin-polarised): 36 to 99 s each on 4 vCPUs (Intel Xeon), summing to 6.6 min.", "Our DFT code, r²SCAN+U+rVV10 single point, 12 runs (spin-polarised): from 11 s (18 atoms, 48 k-points, light settings) to 80 s (36 atoms, 32 k-points, light settings) on 16 vCPUs, summing to 5.7 min.", "Our DFT code, r²SCAN+U+rVV10 search for the lowest filling of the orbitals (18 atoms, 2×2×2 k-mesh, spin-polarised, light settings): 60 s on 4 vCPUs (Intel Xeon).", "Our DFT code, r²SCAN+U+rVV10 relaxation, 7 runs (spin-polarised): from 21 s (18 atoms, 75 k-points, 2 steps) to 3.2 min (36 atoms, 48 k-points, 12 steps) on 16 vCPUs (Intel Xeon), summing to 9.8 min.", "Our DFT code, r²SCAN+U+rVV10 single point with band energies, 4 runs (18 atoms, spin-polarised): from 29 s (32 k-points, bands at 11 k-points) to 80 s (75 k-points, bands at 66 k-points) on 16 vCPUs (Intel Xeon), summing to 3.2 min.", "Our DFT code, r²SCAN+U+rVV10+SOC single point with band energies (18 atoms, 32 k-points, bands at 11 k-points): 54 s on 16 vCPUs (Intel Xeon).", "Together these used 5.8 vCPU-hours."]}}